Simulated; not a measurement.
{"formula": "Ba3Ho2P4S16", "space_group": "Pbcn", "property": "relaxed structure and ground state", "method": {"name": "HSEsol", "program": "our DFT code", "in_general": "The crystal is relaxed with density functional theory in our DFT code, a plane-wave PAW code, using HSEsol, a hybrid of PBEsol with a quarter of exact exchange at short range, with spin. DFT starts from a learned potential's guess (PET-MAD or PET-OMat) where that lies near the starting structure, and from the starting structure too where the guess goes far. A few collinear magnetic orders are tried wherever a moment survives, and the relaxation keeps the starting symmetry unless such an order lowers it. All this is at 0 K, for perfectly ordered crystals, without zero-point energy, spin–orbit coupling, a Hubbard U or long-range dispersion forces. Here r²SCAN relaxes each crystal first and searches its magnetic orders. HSEsol then relaxes it again on a coarser k-mesh, and its energy is corrected to the usual mesh by the change that r²SCAN shows between the two. In HSE06, where we tested it, that leaves an error of about 2 meV per atom in an insulator, and up to 20 in a metal. Where both functionals give a crystal no moments and a gap of over 0.15 eV, and r²SCAN shows that the coarser mesh displaces its structure, that is corrected in the same way.", "caveats": ["Holding 4f in the core can leave false steps in formation energy against La and Lu, which keep it in the valence. We haven't measured them in HSEsol. A frozen 4f shell overstates the lanthanides' contraction. In our r²SCAN tests against measured cells, insulators' volumes were typically 2% too large with Pr or Nd and 1 to 2% too small with Dy to Tm, against 0.5% too large with Y, La or Lu.", "HSEsol keeps HSE06's screening length, which HSE06's authors chose partly by its agreement with 13 solids' measured band gaps, and this crystal may have been among them.", "Our PAW files hold the 4f electrons of Ho in the core, as those of a trivalent ion, so its 4f moments and levels are left out unless a method treats that shell by name."]}, "notes": ["Ho is calculated as trivalent, with its 4f electrons held in the core, so their moment and levels are left out. Its PAW file is pslibrary's, regenerated by Quantum ESPRESSO 7.5's atomic code with an added f projector that was set by agreement with VASP.", "Holding 4f in the core can leave false steps in formation energy against La and Lu, which keep it in the valence. We haven't measured them in HSEsol. A frozen 4f shell overstates the lanthanides' contraction. In our r²SCAN tests against measured cells, insulators' volumes were typically 2% too large with Pr or Nd and 1 to 2% too small with Dy to Tm, against 0.5% too large with Y, La or Lu."], "values": {"volume_Å3_per_atom": 24.26, "density_g_per_cm3": 3.78, "formation_energy_eV_per_atom": -1.352, "band_gap_eV": 3.34, "least_direct_gap_eV": 3.36, "magnetic_order_without_4f_moments": "none"}, "structure": {"cell": {"a": 18.974, "b": 10.213, "c": 12.518}, "sites": [["Ba", "4c", 0, 0.117, 0.25], ["Ba", "8d", 0.227, 0.2104, 0.6085], ["Ho", "8d", 0.0734, 0.3727, 0.8873], ["P", "8d", 0.1025, 0.4952, 0.1397], ["P", "8d", 0.1312, 0.0634, 0.9514], ["S", "8d", 0.0156, 0.3875, 0.0985], ["S", "8d", 0.0314, 0.1208, 0.9149], ["S", "8d", 0.0683, 0.3195, 0.6697], ["S", "8d", 0.1474, 0.0701, 0.1133], ["S", "8d", 0.1504, 0.1158, 0.3932], ["S", "8d", 0.1518, 0.4334, 0.2708], ["S", "8d", 0.1681, 0.4947, 0.5134], ["S", "8d", 0.1921, 0.21, 0.8858]], "relaxed_in": "HSEsol", "starting_structure": "a measured one from the Crystallography Open Database", "before_relaxation": {"space_group": "Pbcn", "cell": {"a": 19.088, "b": 10.248, "c": 12.565}, "sites": [["Ba", "4c", 0, 0.1194, 0.25], ["Ba", "8d", 0.2275, 0.2105, 0.6114], ["Ho", "8d", 0.0733, 0.372, 0.8869], ["P", "8d", 0.1023, 0.4949, 0.1396], ["P", "8d", 0.131, 0.0621, 0.9515], ["S", "8d", 0.0157, 0.3869, 0.0988], ["S", "8d", 0.0315, 0.1194, 0.9145], ["S", "8d", 0.0691, 0.3194, 0.6691], ["S", "8d", 0.1469, 0.0697, 0.113], ["S", "8d", 0.1502, 0.1173, 0.3942], ["S", "8d", 0.1522, 0.4328, 0.2698], ["S", "8d", 0.1677, 0.494, 0.5137], ["S", "8d", 0.1921, 0.2078, 0.8853]]}}, "measured": ["The calculation began from the structure of COD 4000673 (Klawitter et al., Chemistry of Materials, 2005, doi:10.1021/cm051860n)."], "notes_on_the_results": {"notes": ["Relaxed Ba₃Ho₂P₄S₁₆: space group Pbcn, 100 atoms in the primitive cell, 24.26 Å³ per atom, 3.78 g/cm³", "Neighbours: Ba1 has 8 S at 3.24 to 3.37 Å [distorted BaS₈ cube]. Ba2 has 9 S at 3.20 to 3.53 Å. Ho has 8 S at 2.72 to 2.98 Å. P1 and P2 have 4 S at 1.99 to 2.06 Å. S1 and S3 have 1 P at 2.04 to 2.05 Å, 2 Ho at 2.78 to 2.98 Å and 1 Ba at 3.30 to 3.36 Å. S2 and S6 have 1 P at 1.99 to 2.03 Å, 1 Ho at 2.72 to 2.87 Å and 1 Ba at 3.24 to 3.40 Å. S4 has 1 P at 2.05 Å and 3 Ba (1 at 3.24, 1 at 3.27 and 1 at 3.31 Å). S5 has 1 P at 2.00 Å and 2 Ba at 3.21 and 3.37 Å. S7 and S8 have 1 P at 2.02 to 2.06 Å, 1 Ho at 2.75 to 2.80 Å and 2 Ba at 3.20 to 3.53 Å. The shortest Ba–P distance is 3.84 Å.", "Formation energy: −1.352 eV per atom, from bcc Ba (space group Im-3m), hcp Ho (space group P6_3/mmc, with weak ferromagnetic 5d moments in HSEsol), black P (space group Cmce; measured enthalpies usually start from red P or else from white P, which lies higher) and orthorhombic S₈ (space group Fddd).", "Magnetism: no moments. Ho's 4f moment is left out, since its 4f electrons are held in the core.", "r²SCAN had relaxed the crystal to 25.23 Å³ per atom.", "Band gap (HSEsol): 3.34 eV, indirect, from Γ to a point near k = (0.05, 0.19, 0.21). At their nearest, the two edges' k-points lie 0.16 Å⁻¹ apart. The least direct gap is 3.36 eV, at a point near k = (0, 0, 0.17). On this structure r²SCAN's gap is 2.77 eV, and its least direct gap is 2.78 eV. Here k is in the reciprocal axes of the conventional cell."]}, "run_times": {"this_calculation": ["The learned potential PET-OMat, first guess at the structure, which DFT may not use (100 atoms): 23 s on 4 vCPUs (AMD EPYC).", "Our DFT code, r²SCAN single point, 3 runs (100 atoms): from 61 s (18 k-points) to 3.4 min (4 k-points, spin-polarised) on 16 vCPUs, summing to 5.5 min.", "Our DFT code, r²SCAN single point (100 atoms, 2 k-points): 49 s on 4 vCPUs (Intel Xeon).", "Our DFT code, r²SCAN relaxation (100 atoms, 4 k-points, 7 steps): 45 s on 16 vCPUs (AMD EPYC).", "Our DFT code, HSEsol relaxation (100 atoms, 2 k-points, 6 steps): 5.5 h on 32 vCPUs (Intel Xeon).", "Our DFT code, r²SCAN single point with band energies, 3 runs (100 atoms, 4 k-points): from 81 s (bands at 17 k-points) to 2.2 min (bands at 36 k-points) on 16 vCPUs (Intel Xeon), summing to 5.3 min.", "Our DFT code, HSEsol single point with band energies (100 atoms, 2 k-points, bands at 2 k-points): 2.1 h on 32 vCPUs (Intel Xeon).", "Together these used 247 vCPU-hours."]}}